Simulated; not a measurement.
{"formula": "C7H6Cl2O3S", "space_group": "P-1", "property": "band gap under pressure", "method": {"name": "r²SCAN+rVV10, from cells of slightly less and more volume with the shape and atoms relaxed, at 0 K", "program": "dft", "known_error": "In our tests of r²SCAN on nine mostly stiff crystals without moments, the gap's dE/d ln V was on average 1.0 eV from the measured one and its dE/dP 7 meV per GPa, though a soft crystal's error per GPa can be many times that."}, "notes": ["Its molecules, chains or layers are only weakly bound to one another, so the modulus, and any slope per GPa, is rough.", "The remaining notes are on the crystal's structure and ground state.", "In a crystal of molecules, the gap in r²SCAN+rVV10 was typically 35 to 45% narrower than by G₀W₀ in our tests."], "caution": "Some of these results are doubtful; see the notes after them.", "structure": {"cell": {"a": 6.084, "b": 8.031, "c": 10.243, "alpha": 74.56, "beta": 77.97, "gamma": 71.21}, "sites": [["C", "2i", 0.0438, 0.4912, 0.2312], ["C", "2i", 0.107, 0.622, 0.1015], ["C", "2i", 0.1101, 0.1696, 0.3598], ["C", "2i", 0.1256, 0.5915, 0.3159], ["C", "2i", 0.1531, 0.7408, 0.1835], ["C", "2i", 0.2026, 0.2989, 0.2414], ["C", "2i", 0.4442, 0.303, 0.2586], ["H", "2i", 0.0013, 0.3548, 0.6028], ["H", "2i", 0.1426, 0.5008, 0.7472], ["H", "2i", 0.192, 0.9286, 0.4669], ["H", "2i", 0.2126, 0.2511, 0.1489], ["H", "2i", 0.4455, 0.8294, 0.6998], ["H", "2i", 0.4648, 0.64, 0.838], ["O", "2i", 0.0921, 0.7907, 0.5816], ["O", "2i", 0.1362, 0.6264, 0.9819], ["O", "2i", 0.2639, 0.0136, 0.3908], ["S", "2i", 0.3874, 0.4429, 0.3823], ["Cl", "2i", 0.0875, 0.0608, 0.8149], ["Cl", "2i", 0.4218, 0.7937, 0.1289]], "relaxed_in": "r²SCAN+rVV10", "starting_structure": "a measured one from the Crystallography Open Database"}, "values": {"gap_slope_with_pressure_meV_per_GPa": -77.7, "gap_slope_with_log_volume_eV": 1.05, "least_direct_gap_slope_with_log_volume_eV": 0.73, "hydrostatic_bulk_modulus_GPa": 13.6}, "ground_state": {"method": "r²SCAN+rVV10", "program": "dft", "energy_above_hull_meV_per_atom": 278, "band_gap_eV": 2.53, "magnetic_order": "none"}, "notes_on_the_results": {"notes": ["With 2% less and more volume (steps of 0.02 in ln V), and the shape and atoms relaxed, the pressure changes by +0.30 and −0.25 GPa, which is a bulk modulus of 13.6 GPa. Each 1% of volume changes a by 0.48%, b by 0.31% and c by 0.21%, and the angles too.", "The r²SCAN+rVV10 gap changes by −21 meV when squeezed and by +21 meV when stretched, so dE/d ln V is 1.05 eV and dE/dP is −77.7 meV per GPa.", "The least direct gap changes by −14 meV when squeezed and by +15 meV when stretched, so its dE/d ln V is 0.73 eV and its dE/dP is −54.0 meV per GPa.", "A slope of under 1 eV in the volume is within the method's error, so even its sign is unsure."]}, "run_times": {"this_property": ["r²SCAN+rVV10 relaxation in a fixed cell, 11 runs (38 atoms, 90 k-points): from 18 s (1 step) to 2.4 min (10 steps) on 16 vCPUs, summing to 14 min.", "r²SCAN+rVV10 single point with band energies, 3 runs (38 atoms, 24 k-points, bands at 44 k-points): 13 to 19 s each on 16 vCPUs (Intel Xeon), summing to 47 s.", "Together these used 3.8 vCPU-hours."]}}